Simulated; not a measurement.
{"formula": "Ge2P2S6", "space_group": "Pc", "property": "point defect", "of": {"defect": "F on S's site", "site": ["S", "2a", 0.4757, 0.4519, 0.276]}, "method": {"name": "r²SCAN+rVV10 supercell at one k-point, searched from several starting structures in PBEsol, corrected for its size, and set against HSE06's band edges", "program": "VASP 6.6.1, with our DFT code for the band edges and the permittivity, and pydefect 0.10.1 for the correction"}, "notes": ["The remaining notes are on the crystal's structure and ground state.", "The gap in r²SCAN+rVV10 is typically 20 to 30% too narrow, by our tests."], "caution": "Some of these results are doubtful; see the notes after them.", "structure": {"cell": {"a": 6.398, "b": 7.442, "c": 11.456, "beta": 123.29}, "sites": [["Ge", "2a", 0, 0.0947, 0], ["Ge", "2a", 0.4294, 0.3554, 0.4645], ["P", "2a", 0.8321, 0.1365, 0.2346], ["P", "2a", 0.8292, 0.3556, 0.3659], ["S", "2a", 0.0524, 0.4567, 0.8591], ["S", "2a", 0.2018, 0.0715, 0.3388], ["S", "2a", 0.4757, 0.4519, 0.276], ["S", "2a", 0.649, 0.0689, 0.7574], ["S", "2a", 0.6759, 0.2262, 0.0384], ["S", "2a", 0.9667, 0.2328, 0.5529]], "relaxed_in": "r²SCAN+rVV10", "starting_structure": "a guess, made by putting other elements into another crystal's structure, and relaxing or resizing it with learned potentials"}, "values": {"host_band_gap_eV": 2.89, "stable_charges": [1, -1], "further_charges_may_be_stable": true, "transition_levels": [{"charges": "+1/-1", "above_valence_band_eV": 1.29, "below_conduction_band_eV": 1.6}], "formation_energy_with_fermi_level_at_valence_band_top_eV": {"+1": -0.13, "-1": 2.46}, "formation_energy_with_fermi_level_in_mid_gap_eV": 1.01, "growth_for_these_energies": {"favours_the_defect": "most", "chemical_potentials_from_elements_at_0_K_eV": {"F": -3.43, "S": -0.36}, "in_equilibrium_with": ["the phases into which the crystal would decompose, in its place", "elemental P", "solid PS (structure by analogy)", "solid PSF₃ (structure by analogy)"]}}, "ground_state": {"method": "r²SCAN+rVV10", "program": "our DFT code", "energy_above_hull_meV_per_atom": 19, "magnetic_order": "none"}, "notes_on_the_results": {"notes": ["Charges from +1 to −1 were calculated, in a supercell of 60 atoms whose images lie 9.8 Å apart. There, at one mean-value k-point, away from Γ, VASP relaxed 13 defect structures with PBEsol, and then, with r²SCAN+rVV10, the best at each charge that the defect held. A relaxation stops, often at its first step in the second functional, once it is predicted to gain under 4 meV more in the first or 8 meV in the second, and that gain is counted. One that runs out of steps may have up to 50 meV left. The size correction (after Kumagai and Oba) uses a static permittivity of 9 to 21 by axis. Of three sites it is on the one that is lowest at a charge of +1, by 0.10 and 0.18 eV in PBEsol. Its other charges were started only there, and on another site its levels may differ. Of the six sites that S has, only three were calculated.", "Aligned by the mean electrostatic potential, HSE06's valence-band top lies 0.27 eV below r²SCAN+rVV10's, and its conduction-band bottom 0.27 eV above r²SCAN+rVV10's, whose gap is 2.35 eV with the supercell's settings. Unless it is said below, a deep level stays put while those edges move, so its depth changes by that edge's shift.", "The level (+1/−1) is where those two charges cross, but the charge 0 may be stable between them, since the search for a trapped hole found only one that has at most a quarter of its orbital on any one atom, and whose depth this method can't give. Such a carrier can still be a small polaron that one atom shares with its neighbours. By r²SCAN or r²SCAN+rVV10, with the self-interaction taken out, most that we examined had over two thirds of their orbital on seven atoms. The charge of +1 may not be stable at all, since the state at a charge of 0 may lie lower.", "At a charge of +1, it has 1 P at 1.59 Å, where S had 1 P at 2.03 Å and 1 Ge at 2.44 Å (of which 1 Ge is now 3.53 Å away), and lies 0.5 Å off the site, and one Ge atom has moved 1.0 Å away from the defect's site. At a charge of −1, it has 1 Ge at 1.84 Å, where S had 1 P at 2.03 Å and 1 Ge at 2.44 Å (of which 1 P is now 3.08 Å away), and lies 1.3 Å off the site, and one Ge atom has moved 0.7 Å towards the defect's site.", "These energies put the crystal 19 meV per atom above its competing phases of other formulas, which is within the functional's error, so it is taken as level with them, which narrows the chemical potentials' range or fixes them.", "These further numbers aren't settled. A state at a charge of 0 isn't counted, since a carrier might trap itself more deeply. If it is counted, then by r²SCAN+rVV10's own states, at +1, 0 and −1, the metastable (0/−1) lies 0.78 eV above the valence-band top. At a charge of 0 the search for a trapped hole found one that is bound by 0.88 eV, but only 21% of it lies on its leading atom. The distortion that traps the hole costs 0.53 eV, so that its light would peak at 1.48 eV.", "F₂ is taken as no richer than at 1000 K and 1 bar, and all else is at 0 K. With the Fermi level less than 0.13 eV above the valence-band top, or less than 0.43 eV below the conduction-band bottom, its energy is below zero, so it would form until it had pushed the Fermi level back.", "Only the nearest neighbours are listed, so longer bonds may be left out. HSE06 often makes so wide a gap too narrow, by a few tenths of an eV or, in the widest, by over 2 eV, so levels may lie further from one edge or both than is given, and one just inside the true gap may be missed. The edges' error also passes into the formation energies of charged states, and of those with a shallow or localised carrier."], "on_the_method": {"known_error": "Twenty donors' levels were 0.15 eV from measured ones on average, but the seven deeper than 0.1 eV were 0.4 off and the worst 1.4; formation energies were 0.5 eV off for Schottky and Frenkel pairs, nearly all in halides, and a like calculation of neutral oxygen vacancies was 0.8 eV off."}}, "run_times": {"this_property": ["Our DFT code, r²SCAN single point (20 atoms, 24 k-points): 17 s on 4 vCPUs (AMD EPYC).", "Our DFT code, r²SCAN single point (20 atoms, 90 k-points): 13 s on 16 vCPUs (AMD EPYC).", "Our DFT code, r²SCAN single point with band energies, 2 runs (20 atoms, 24 k-points): 14 s (bands at 33 k-points) and 28 s (bands at 75 k-points) on 16 vCPUs (AMD EPYC).", "Our DFT code, r²SCAN single point with band energies (20 atoms, 24 k-points, bands at 9 k-points): 22 s on 4 vCPUs (AMD EPYC).", "Our DFT code, HSE06 single point with band energies (20 atoms, 24 k-points, bands at 3 k-points): 5.4 min on 16 vCPUs (AMD EPYC).", "Our DFT code, r²SCAN single point with band energies (20 atoms, 54 k-points, bands at 4 k-points): 7 s on 16 vCPUs (AMD EPYC).", "Our DFT code, r²SCAN DFPT Γ-point phonons, permittivity and Born charges with their ground state (20 atoms, 36 k-points, further k-points of its own for the field's response): 91 s on 16 vCPUs (AMD EPYC).", "pydefect, finite-size charge corrections, 42 runs: 2 to 7 s each on 4 vCPUs, summing to 3.1 min.", "Its runs, timed or not, include those on the perfect crystal, and any on an element, but not those behind its hull of competing phases."]}}